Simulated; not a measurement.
{"formula": "Cs2PuI2Br4", "space_group": "I4/mmm", "property": "effective masses", "method": {"name": "r²SCAN+rVV10 without spin–orbit coupling or phonons, as the bare bands' conductivity masses, averaged over each edge's carriers at 300 K", "program": "The DFT code and BoltzTraP2 26.3.1"}, "notes": ["A carrier's mass is the harmonic mean over directions.", "The distance to the next band is the least at one k-point, among the states within 0.1 eV of the edge.", "The moments are held in their order, which a real crystal may have lost at 300 K. Another order, even of nearly the same energy, can halve or double a heavy mass.", "Values are capped at 50 mₑ. A heavier mass is only rough, and the interpolation's noise can make it far too light.", "In reality an actinide's 5f bands are much changed by spin–orbit coupling and by correlation, which are left out, so the figures for any edge that is made of them are only a rough guide.", "The remaining notes are on the crystal's structure and ground state.", "A partly filled 5f shell has several states in r²SCAN, and a calculation can end in one that is up to 0.1 eV per atom above the lowest, with another gap and another ranking of the magnetic orders.", "r²SCAN puts the filled 5f levels of plutonium too high and the empty ones too low, so the real gap may be much wider than r²SCAN's, as it was by 1.5 to 2 eV in our tests of three dioxides.", "With spin–orbit coupling a gap in r²SCAN+rVV10 is usually too narrow, so it needn't be nearer the real one than the gap without.", "r²SCAN+rVV10 can choose the wrong magnetic order, or give one to a crystal that really has none."], "caution": "Some of these results are doubtful; see the notes after them.", "values": {"electron_mass_mₑ": 26, "electron_masses_by_direction_mₑ": {"in the ab plane": 30, "along c": 20}, "electron_density_of_states_mass_mₑ": 8.7, "effective_density_of_conduction_states_at_300_K_per_cm3": 6.5e+20, "distance_to_the_next_conduction_band_of_its_spin_eV": 0.02, "hole_mass_mₑ": "over 50", "hole_masses_by_direction_mₑ": {"in the ab plane": "over 50", "along c": "over 50"}, "hole_density_of_states_mass_mₑ": 23, "effective_density_of_valence_states_at_300_K_per_cm3": 2.7e+21, "distance_to_the_next_valence_band_of_its_spin_eV": 0.34}, "structure": {"cell": {"a": 7.966, "c": 11.219}, "sites": [["Cs", "4d", 0, 0.5, 0.25], ["Pu", "2a", 0, 0, 0], ["I", "4e", 0, 0, 0.2655], ["Br", "8h", 0.2438, 0.2438, 0]], "relaxed_in": "r²SCAN+rVV10", "starting_structure": "a calculated one from the Alexandria database"}, "ground_state": {"method": "r²SCAN+rVV10", "program": "dft", "energy_above_hull_meV_per_atom": 24, "magnetic_order": "antiferromagnetic"}, "notes_on_the_results": {"notes": ["Holes: 42000 mₑ in the ab plane and over 100000 along c, with a harmonic mean of 62000. Their density-of-states mass, with all bands and valleys, is 22.8 mₑ. At the edge's own wavevector, the next band of its spin lies 0.41 eV lower. Among the states within 0.1 eV of the edge, that vertical distance falls to about 0.34 eV.", "HSE06 puts a band edge in another valley, so the masses may differ from these.", "The gap of these bands, 0.76 eV, is well under HSE06's, 1.78, so their edges may be other states than the real ones, or have other shapes.", "The magnetic cell is twice as large as the crystal's primitive cell. That folds the bands, so the next band can be the same one, brought from another wavevector.", "A check of the slopes at some points suggests that the interpolation makes the holes about 10% too light.", "The remaining notes are on the crystal's structure and ground state.", "The ground state's moments on plutonium are the spins alone, without the orbital moments that spin–orbit coupling brings. The real moments on plutonium, and their order, may be quite different, or they may vanish."], "on_the_method": {"known_error": "We have no test on magnets or on bands as narrow as its electrons' and holes', whose masses depend strongly on the functional, and whose real carriers often hop as small polarons."}}, "run_times": {"this_property": ["r²SCAN+rVV10 single point with band energies, 5 runs (18 atoms, 64 k-points, spin-polarised): from 38 s (bands at 16 k-points) to 5.0 min (bands at 320 k-points) on 16 vCPUs, summing to 10 min.", "BoltzTraP2, band interpolation and Boltzmann transport (18 atoms, 18 bands, 81 irreducible k-points): 7 s on 4 vCPUs (AMD EPYC).", "Together these used 2.8 vCPU-hours."]}}